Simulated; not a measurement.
{"formula": "Mg3MnCl8", "space_group": "R-3m", "property": "altermagnetism and spin splitting", "method": {"name": "r²SCAN+U+rVV10 (U = 1.7 eV on Mn)", "program": "dft", "known_error": "Its classing of a given order agreed with a second analysis for all 137 antiferromagnets in our tests, so it is as sure as the calculated order and structure."}, "notes": ["These values belong to the calculated collinear order, which may well not be the real one, and another order would have others.", "The remaining notes are on the crystal's structure and ground state.", "In our tests on five chlorides and bromides, the gap in r²SCAN with a U was up to 1.5 eV too narrow.", "r²SCAN+U+rVV10 can choose the wrong magnetic order, or give one to a crystal that really has none."], "values": {"is_altermagnet": false, "largest_spin_moment_within_a_sphere_μB": 4.49}, "structure": {"cell": {"a": 7.281, "c": 17.5}, "sites": [["Mg", "9d", 0.5, 0, 0.5], ["Mn", "3b", 0, 0, 0.5], ["Cl", "6c", 0, 0, 0.2448], ["Cl", "18h", 0.1645, 0.8355, 0.088]], "relaxed_in": "r²SCAN+U+rVV10 (U = 1.7 eV on Mn)", "starting_structure": "a calculated one from the Alexandria database"}, "ground_state": {"method": "r²SCAN+U+rVV10", "program": "dft", "energy_above_hull_meV_per_atom": 1, "magnetic_order": "antiferromagnetic"}, "notes_on_the_results": {"notes": ["In the calculated order, spins are opposed in 2/3 of the Mn–Mn pairs at 7.19 Å and in 2/3 at 7.28 Å. The real crystal's pattern can be another.", "It isn't an altermagnet, since a translation takes one spin's atoms to the other's, which makes the two spins' bands the same at every k-point. None of the orders that were searched is one.", "The remaining notes are on the crystal's structure and ground state.", "The crystal's relaxation began in space group C2/m with 12 atoms in the primitive cell, and ended within 0.03 Å of the higher symmetry of space group R-3m.", "The spins lie 7.2 Å or more apart and hardly couple, so they would be paramagnetic at all but the lowest temperatures."]}}